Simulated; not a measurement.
{"formula": "ZnInGaO4", "space_group": "R3m", "property": "spin–orbit splittings at the band edges", "method": {"name": "r²SCAN with spin–orbit coupling", "program": "dft", "known_error": "In our tests on 11 semiconductors with no atom heavier than tellurium, r²SCAN's split-off energies were typically 5% under the measured ones (in Carrier and Wei, arXiv:cond-mat/0403409), while its gaps are usually too narrow, and its spin splittings have had only one test against measurement (Sakano et al., arXiv:1205.3005)."}, "notes": ["The bands, and so the gap, were made self-consistent with spin–orbit coupling, with no atom moved.", "The remaining notes are on the crystal's structure and ground state.", "The gap of an oxide of Zn, Cd, In or tetravalent Sn in r²SCAN is often half the real one."], "values": {"r²SCAN_gap_without_the_coupling_eV": 1.77, "r²SCAN_gap_with_the_coupling_eV": 1.75, "valence_top_at": "Γ", "conduction_bottom_at": "Γ", "valence_spin_splitting_meV": 0, "valence_spin_splitting_coefficient_α_eV_Å": "under 0.05", "conduction_spin_splitting_meV": 0, "conduction_spin_splitting_coefficient_α_eV_Å": "under 0.05"}, "measured": ["Measured on InGaZnO4 (R-3m): band gap 3.27 eV (powder, optical gap).", "Measured on InGaZnO4 (phase not stated): band gap 3.4 eV."], "structure": {"cell": {"a": 3.311, "c": 25.763}, "sites": [["Zn", "3a", 0, 0, 0], ["In", "3a", 0, 0, 0.2157], ["Ga", "3a", 0, 0, 0.4316], ["O", "3a", 0, 0, 0.0978], ["O", "3a", 0, 0, 0.3553], ["O", "3a", 0, 0, 0.5074], ["O", "3a", 0, 0, 0.9235]], "relaxed_in": "r²SCAN", "starting_structure": "a calculated one from the Materials Project"}, "ground_state": {"method": "r²SCAN", "program": "dft", "energy_above_hull_meV_per_atom": 22, "magnetic_order": "none"}, "notes_on_the_results": {"notes": ["Without the coupling, neither edge is a threefold level that lies clear of the other bands, so no split-off energy is given.", "Spins at the valence edge: the band's two branches lie within 1 meV of each other. Near Γ they have no splitting that is linear in k, or one with a coefficient under 0.05 eV Å.", "Spins at the conduction edge: the band's two branches lie within 1 meV of each other. Near Γ they have no splitting that is linear in k, or one with a coefficient under 0.05 eV Å."]}, "run_times": {"this_property": ["r²SCAN+SOC single point with band energies (7 atoms, 121 k-points, with a search for the band edges): 12 s on 16 vCPUs (AMD EPYC)."]}}